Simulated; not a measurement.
{"formula": "Zr", "space_group": "P6_3/mmc", "property": "sound speeds, the Debye temperature, and rough estimates of the thermal conductivity", "method": {"name": "Christoffel's equation for sound, starting from the crystal as relaxed in PBEsol", "program": "dft", "run_in": "PBEsol", "by_quantity": ["Debye temperature, longitudinal speed of sound, transverse speed of sound: PBEsol, from the elastic constants"], "in_general": "The elastic constants, from strained cells in the ground state's own method, give the speeds and the Debye temperature. Cahill's model gives the conductivity of a glass, and Slack's formula a rough one for the crystal, with no scattering calculated and the anharmonicity guessed from Poisson's ratio. In our test on 51 measured crystals, with r²SCAN's elastic constants, Slack's was typically off by a factor of 2.6, either way. The ground state's own program gives the stresses. Our own scripts fit the elastic constants to them, and apply the published formulas."}, "structure": {"cell": {"a": 3.184, "c": 5.116}, "sites": [["Zr", "2c", "1/3", "2/3", 0.25]], "relaxed_in": "PBEsol", "starting_structure": "a measured one from the Crystallography Open Database"}, "values": {"longitudinal_sound_speed_of_a_polycrystal_in_km/s": 4.61, "shear_sound_speed_of_a_polycrystal_in_km/s": 2.2, "Debye_mean_of_the_sound_speeds_in_km/s": 2.46, "highest_sound_speed_in_any_direction_in_km/s": 5.05, "lowest_sound_speed_in_any_direction_in_km/s": 1.8, "acoustic_impedance_of_a_polycrystal_in_MRayl": 31.1, "Debye_temperature_from_the_elastic_constants_in_K": 260, "least_lattice_thermal_conductivity_at_300_K_by_Cahill's_model_in_W/(m_K)": 0.59, "lattice_thermal_conductivity_at_300_K_by_Slack's_formula_in_W/(m_K)": null}, "notes_on_the_results": {"notes": ["Sound, from the elastic constants by the DFT code's PBEsol: in a polycrystal 4.61 km/s lengthwise and 2.20 in shear, from a bulk modulus of 99.8 GPa, a shear modulus of 32.7 GPa and a density of 6.74 g/cm³. Its acoustic impedance is 31.1 MRayl.", "The three waves' speeds in km/s are 4.73, 2.49 and 1.80 along a; 5.05, 1.80 and 1.80 along c. Over all directions they range from 1.80 to 5.05.", "Debye temperature: 260 K, from a mean speed of 2.46 km/s, which is over the single crystal's directions and weights the slowest waves most.", "Cahill's model gives 0.59 W/(m K) at 300 K for the conductivity that its lattice would have as a glass, which is roughly the least that it could have.", "In PBEsol it is a metal, whose electrons carry and scatter heat, so Slack's estimate is left out."]}, "run_times": {"this_calculation": ["PBEsol relaxation in a fixed cell for the elastic constants, 2 runs (2 atoms, 10,816 k-points, 1 step): 6 s each on 4 vCPUs (AMD EPYC).", "PBEsol relaxation in a fixed cell for the elastic constants, 2 runs (2 atoms, 10,816 k-points): 13 s (3 steps) and 52 s (4 steps) on 16 vCPUs (AMD EPYC).", "Together these used 18 vCPU-minutes."]}}